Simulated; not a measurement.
{"material": "amorphous Ti₀.₈Tb₀.₂O₁.₁₆N₀.₅ on GaN", "family": "amorphous insulators on GaN and silicon carbide", "design": {"channel": "GaN", "host": "Ti", "guest": "Tb", "share": 0.2, "nitrogen": 0.3}, "what": "one cell of amorphous Ti₀.₈Tb₀.₂O₁.₁₆N₀.₅", "formula": "Tb8Ti32N20O46", "method": "Quenched from the melt with the learned potential PET-MAD, which also gave the vibrations, and relaxed with its cell in r²SCAN (our DFT code). The gap with vibrations is from one snapshot, so its difference from the gap at rest is noisy. A gap is at Γ. It passes over one filled level for every 20 anions, and up to as many empty ones that are spread over fewer than ten atoms. The optical permittivity is from r²SCAN in VASP.", "check_against_measurements": {"summary": "Barriers for holes were compared with 18 photoemission values from three groups, mostly of simple oxides on GaN. A change of insulator within one group's values was 0.63 eV off, against 1.03 eV for predicting no change, but among the metal oxides alone it was hardly better than predicting no change. Barriers for electrons failed the same check (1.6 eV off, no better than no change), and oxynitrides, the interface's own dipole and the other properties are unchecked.", "properties": {"barrier for holes": {"bar": "missed, with an error in a change of 0.63 eV, where 0.5 was allowed and predicting no change gives 1.03", "least_change_taken_as_resolved": "0.65 eV"}}, "failed": {"barrier for electrons": "an error in a change of 1.63 eV, against a bar of 0.50 and 1.60 for predicting no change"}}, "known_limit": "Against 12 measured cases on GaN and SiC, ten of this method's conduction edges were within about 0.8 eV, as often high as low. MgO's was about 3 eV too low, and that of an oxide of Al and Ti 1.5 eV too high. So a change in the barrier for electrons between insulators was no better than predicting none. Where our DFT code holds a lanthanide's 4f shell in the core, it uses pslibrary's PAW files with an added f projector. That projector was set by agreement with VASP, so a repeat in VASP isn't wholly independent.", "caveats": ["The learned potential treated Tb as Y. DFT has Tb with its 4f shell in the core, so the edges leave out any 4f levels.", "By our own rule, a cell is partly crystallised if its cations' strongest Bragg peak is over half a perfect crystal's. Glassy ones have 0.15 to 0.4 of it, and some lie between.", "The hybrid's gaps of these glasses can miss those of real films by about 2 eV either way. Silica's is 9.9 eV against a measured 8.9 (Afanas'ev and Stesmans, 2000), and MgO's barriers on GaN are 2.3 eV for holes and 0.1 for electrons, against a measured 1.2 and 2.8 (Supardan and colleagues, 2019)."], "quench_ps": 14.7, "partly_crystallised": false, "gap_ev": {"r2scan": 2.444, "hse06": 3.432, "dielectric_dependent_pbe0": 3.489, "dielectric_dependent_pbe0_with_vibrations": 3.414}, "cations": {"Tb": {"anions_around": 7.125, "median_bond_angstrom": 2.369}, "Ti": {"anions_around": 5.344, "median_bond_angstrom": 1.951}}, "largest_force_left_ev_angstrom": 0.032, "structure_from_learned_potential": {"lattice_angstrom": [[10.971, 0.0, 0.0], [0.0, 10.971, 0.0], [0.0, 0.0, 10.971]], "sites_fractional": [["O", 0.3624, 0.2852, 0.8171], ["Tb", 0.0342, 0.9986, 0.3524], ["Ti", 0.525, 0.346, 0.2299], ["Ti", 0.4242, 0.5883, 0.3195], ["Ti", 0.7124, 0.6279, 0.266], ["Ti", 0.541, 0.5285, 0.5834], ["O", 0.8133, 0.0067, 0.3486], ["O", 0.6191, 0.2376, 0.8838], ["O", 0.6527, 0.1358, 0.5241], ["N", 0.0827, 0.3746, 0.207], ["O", 0.0215, 0.8164, 0.2605], ["O", 0.4226, 0.5675, 0.6965], ["Ti", 0.1307, 0.2014, 0.1854], ["Ti", 0.2946, 0.0343, 0.0553], ["N", 0.6471, 0.3758, 0.5932], ["Ti", 0.1171, 0.8265, 0.8683], ["Tb", 0.1445, 0.6822, 0.3682], ["Ti", 0.2375, 0.4981, 0.1491], ["Tb", 0.5724, 0.8655, 0.7738], ["Ti", 0.064, 0.5042, 0.604], ["O", 0.8148, 0.3617, 0.1077], ["O", 0.1599, 0.8656, 0.4405], ["O", 0.591, 0.2736, 0.103], ["N", 0.0403, 0.0232, 0.5639], ["N", 0.2562, 0.0756, 0.2224], ["Ti", 0.037, 0.3579, 0.3854], ["Ti", 0.7015, 0.9145, 0.2279], ["N", 0.5736, 0.9433, 0.3614], ["O", 0.5178, 0.0577, 0.7149], ["Ti", 0.2837, 0.6969, 0.6857], ["N", 0.801, 0.3877, 0.8418], ["O", 0.0218, 0.5282, 0.4336], ["Ti", 0.7451, 0.7082, 0.5197], ["O", 0.0188, 0.6169, 0.7542], ["O", 0.5763, 0.5169, 0.2376], ["Ti", 0.9621, 0.7362, 0.1326], ["N", 0.9116, 0.2354, 0.6728], ["Ti", 0.6991, 0.9843, 0.4767], ["Ti", 0.1089, 0.5652, 0.8896], ["N", 0.6897, 0.0025, 0.8864], ["O", 0.9759, 0.4848, 0.9735], ["O", 0.456, 0.2, 0.3337], ["N", 0.8844, 0.3021, 0.4005], ["Ti", 0.9471, 0.463, 0.1309], ["Ti", 0.9458, 0.9175, 0.6569], ["O", 0.1041, 0.4151, 0.7912], ["N", 0.1819, 0.9434, 0.9651], ["O", 0.2691, 0.5233, 0.3427], ["N", 0.1897, 0.1856, 0.0174], ["Ti", 0.9503, 0.3057, 0.824], ["O", 0.2571, 0.0891, 0.6431], ["O", 0.6161, 0.7569, 0.1774], ["O", 0.8823, 0.7662, 0.5845], ["N", 0.3777, 0.6225, 0.1377], ["O", 0.6576, 0.3094, 0.3409], ["O", 0.436, 0.0712, 0.9685], ["O", 0.8888, 0.4864, 0.6218], ["Ti", 0.2179, 0.3062, 0.8887], ["O", 0.9192, 0.1793, 0.9387], ["Ti", 0.6918, 0.3718, 0.9663], ["Ti", 0.4635, 0.7695, 0.1023], ["O", 0.6313, 0.8423, 0.5671], ["O", 0.4839, 0.7622, 0.9375], ["O", 0.1482, 0.8354, 0.6919], ["Ti", 0.2269, 0.9348, 0.5729], ["N", 0.1255, 0.3504, 0.5501], ["O", 0.8398, 0.8588, 0.0934], ["O", 0.5356, 0.6555, 0.4584], ["O", 0.3587, 0.3698, 0.2063], ["O", 0.132, 0.2033, 0.3707], ["O", 0.36, 0.9787, 0.4462], ["Tb", 0.7958, 0.1992, 0.2283], ["Ti", 0.0674, 0.1903, 0.6232], ["Ti", 0.3925, 0.1595, 0.705], ["Ti", 0.4089, 0.0362, 0.3001], ["O", 0.7969, 0.9893, 0.6355], ["N", 0.2413, 0.4602, 0.9814], ["O", 0.1034, 0.6097, 0.1662], ["O", 0.022, 0.7226, 0.9691], ["N", 0.8523, 0.6075, 0.1777], ["N", 0.3811, 0.8262, 0.6244], ["O", 0.4088, 0.9196, 0.154], ["O", 0.9883, 0.1183, 0.1884], ["N", 0.2415, 0.6809, 0.8518], ["Ti", 0.5679, 0.2757, 0.4821], ["Tb", 0.8189, 0.5846, 0.7917], ["Tb", 0.299, 0.3229, 0.4185], ["Ti", 0.0617, 0.0883, 0.9192], ["N", 0.9683, 0.9377, 0.8338], ["O", 0.6068, 0.5078, 0.943], ["O", 0.7554, 0.7696, 0.3606], ["O", 0.7508, 0.7715, 0.8457], ["N", 0.6702, 0.0479, 0.1408], ["O", 0.3644, 0.7448, 0.3545], ["Ti", 0.8171, 0.8984, 0.925], ["Tb", 0.7203, 0.1639, 0.7258], ["N", 0.1113, 0.188, 0.7955], ["O", 0.7509, 0.5525, 0.4241], ["Tb", 0.4166, 0.5626, 0.9157], ["Ti", 0.468, 0.8294, 0.4693], ["Ti", 0.5952, 0.106, 0.9908], ["Ti", 0.7999, 0.4092, 0.5048], ["O", 0.4678, 0.439, 0.4391], ["O", 0.4184, 0.2514, 0.5696], ["O", 0.6687, 0.6201, 0.6537], ["O", 0.1926, 0.6168, 0.5705]]}, "structure_after_r2scan": {"lattice_angstrom": [[10.928, 0.002, 0.028], [0.002, 10.967, -0.077], [0.028, -0.077, 11.035]], "sites_fractional": [["O", 0.3676, 0.2878, 0.8192], ["Tb", 0.0329, 0.0007, 0.3544], ["Ti", 0.5265, 0.3476, 0.2331], ["Ti", 0.4233, 0.5912, 0.3201], ["Ti", 0.7117, 0.6308, 0.2623], ["Ti", 0.54, 0.5319, 0.5784], ["O", 0.8122, 0.008, 0.3474], ["O", 0.6139, 0.2383, 0.8893], ["O", 0.6569, 0.141, 0.5266], ["N", 0.0836, 0.3731, 0.2101], ["O", 0.0229, 0.8181, 0.2591], ["O", 0.4213, 0.5708, 0.6927], ["Ti", 0.131, 0.2001, 0.1852], ["Ti", 0.2959, 0.0306, 0.0556], ["N", 0.6447, 0.3821, 0.5913], ["Ti", 0.1152, 0.8236, 0.8685], ["Tb", 0.1397, 0.6813, 0.3691], ["Ti", 0.2415, 0.4983, 0.1483], ["Tb", 0.5718, 0.8691, 0.7719], ["Ti", 0.0569, 0.5013, 0.6037], ["O", 0.8156, 0.3645, 0.1089], ["O", 0.1573, 0.8661, 0.4432], ["O", 0.597, 0.2723, 0.1082], ["N", 0.0396, 0.0251, 0.5669], ["N", 0.2589, 0.0762, 0.2228], ["Ti", 0.0368, 0.3542, 0.3861], ["Ti", 0.7021, 0.9149, 0.2278], ["N", 0.5739, 0.9456, 0.3622], ["O", 0.5186, 0.0637, 0.7135], ["Ti", 0.2796, 0.6976, 0.6822], ["N", 0.8, 0.3762, 0.8429], ["O", 0.0176, 0.5245, 0.4337], ["Ti", 0.7454, 0.7134, 0.5165], ["O", 0.0101, 0.6056, 0.7556], ["O", 0.5765, 0.5181, 0.2365], ["Ti", 0.9649, 0.7361, 0.1314], ["N", 0.9209, 0.2308, 0.6842], ["Ti", 0.6995, 0.988, 0.4767], ["Ti", 0.1066, 0.561, 0.8878], ["N", 0.6917, 0.0056, 0.8851], ["O", 0.9789, 0.4742, 0.9738], ["O", 0.4585, 0.2014, 0.3356], ["N", 0.8841, 0.2976, 0.3998], ["Ti", 0.9505, 0.463, 0.132], ["Ti", 0.9438, 0.9208, 0.659], ["O", 0.1098, 0.409, 0.795], ["N", 0.1806, 0.9386, 0.9683], ["O", 0.2689, 0.5244, 0.342], ["N", 0.1955, 0.1816, 0.0202], ["Ti", 0.9556, 0.3043, 0.8339], ["O", 0.2561, 0.0922, 0.6407], ["O", 0.6154, 0.7581, 0.1754], ["O", 0.8849, 0.7709, 0.5791], ["N", 0.3771, 0.6227, 0.1375], ["O", 0.66, 0.3145, 0.3442], ["O", 0.4374, 0.0597, 0.9654], ["O", 0.8808, 0.4804, 0.618], ["Ti", 0.2241, 0.3041, 0.8955], ["O", 0.9243, 0.1789, 0.9473], ["Ti", 0.6917, 0.3715, 0.9678], ["Ti", 0.4634, 0.7689, 0.0998], ["O", 0.6302, 0.8462, 0.5642], ["O", 0.4837, 0.7597, 0.9358], ["O", 0.1484, 0.8362, 0.6935], ["Ti", 0.227, 0.9355, 0.5737], ["N", 0.1234, 0.3495, 0.5507], ["O", 0.8405, 0.8563, 0.0932], ["O", 0.5353, 0.659, 0.4553], ["O", 0.361, 0.3701, 0.2054], ["O", 0.1321, 0.2018, 0.3693], ["O", 0.3586, 0.98, 0.4464], ["Tb", 0.7949, 0.2006, 0.2256], ["Ti", 0.0739, 0.1883, 0.6306], ["Ti", 0.3923, 0.1636, 0.7032], ["Ti", 0.409, 0.0362, 0.3015], ["O", 0.7948, 0.9919, 0.6378], ["N", 0.2435, 0.4619, 0.982], ["O", 0.0998, 0.6058, 0.1655], ["O", 0.0215, 0.7179, 0.967], ["N", 0.8525, 0.6091, 0.1749], ["N", 0.3799, 0.8284, 0.6228], ["O", 0.4075, 0.9174, 0.156], ["O", 0.9891, 0.1165, 0.1873], ["N", 0.2378, 0.6769, 0.8468], ["Ti", 0.5676, 0.2756, 0.4826], ["Tb", 0.8054, 0.5767, 0.7899], ["Tb", 0.2988, 0.3246, 0.4182], ["Ti", 0.0634, 0.0859, 0.9228], ["N", 0.9685, 0.9374, 0.8368], ["O", 0.6158, 0.5115, 0.9326], ["O", 0.7548, 0.7721, 0.3583], ["O", 0.7492, 0.7732, 0.8429], ["N", 0.6681, 0.0451, 0.1399], ["O", 0.3615, 0.7454, 0.3565], ["Ti", 0.8156, 0.8977, 0.9266], ["Tb", 0.7221, 0.1719, 0.7291], ["N", 0.119, 0.1848, 0.8037], ["O", 0.7507, 0.557, 0.419], ["Tb", 0.4174, 0.5626, 0.9078], ["Ti", 0.4674, 0.8308, 0.4689], ["Ti", 0.5946, 0.1042, 0.9921], ["Ti", 0.7945, 0.4126, 0.493], ["O", 0.468, 0.4422, 0.4367], ["O", 0.4174, 0.2554, 0.5695], ["O", 0.6678, 0.6263, 0.6481], ["O", 0.1859, 0.6163, 0.5711]]}, "run_times": ["r²SCAN and HSE06 on the channel's crystal in our DFT code (4 atoms): 11 s on 16 vCPUs (Intel Xeon).", "melt, quench and vibrations of the glass with PET-MAD, 6 runs (106 atoms): 1,986 to 2,286 s each on 4 vCPUs (AMD EPYC).", "r²SCAN relaxation of the glass in our DFT code, 6 runs (106 atoms): 221 to 423 s each on 16 vCPUs (Intel Xeon).", "levels of the glass in our DFT code, once with HSE06 and twice with dielectric-dependent PBE0, 6 runs (106 atoms): 435 to 721 s each on 16 vCPUs (Intel Xeon).", "melt and quench of the insulator on the channel with PET-MAD, 10 runs (282 atoms): 935 to 2,429 s each on 16 vCPUs (AMD EPYC, Intel Xeon).", "r²SCAN relaxation of the stack in our DFT code, 10 runs (372 atoms): 418 to 1,130 s each on 16 vCPUs (Intel Xeon)."]}